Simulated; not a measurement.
{"material": "amorphous Ge₂₁Sn₉Se₆₅Te₅", "family": "infrared chalcogenide glasses", "design": {"base": "Se", "second": "Ge", "second_percent": 21, "third": "Te", "third_percent": 5, "fourth": "Sn", "fourth_percent": 9}, "nominal_atomic_percent": {"Ge": 21.0, "Se": 65.0, "Sn": 9.0, "Te": 5.0}, "method": "One cell of this glass, which learned potentials quenched from the melt and DFT then relaxed. One cell's values scatter about the glass's. The melts were cooled under a load, which was chosen to bring six trial glasses near their measured densities. So fast a quench leaves more disorder than a real glass has, and the composition may really crystallise or unmix. VASP then calculated the cells in r²SCAN+rVV10 at one k-point, without spin. A cell counts as relaxed if no force is over 0.15 eV/Å. A learned potential proposes how the ions follow a strain or a field, and directions in which it slides are pinned. That can leave one cell's modulus a fifth too high. The moduli are Voigt's averages, an upper bound. Neighbours are counted within 0.4 Å of the sum of their covalent radii but not across four-membered rings, and their means are over the atoms. The mean bond length averages each kind of bond's median. The formation energy is from the elements' crystals and molecules, whose runs had their own cutoff and k-meshes, with no correction. The electrons' responses are plain r²SCAN's. The spectrum is of independent electrons on a finer mesh, with the empty bands raised by HSE06's shift. Tauc's line is fitted where α is 100,000 to 400,000 per cm. The index is at 1550 nm, from that spectrum alone. The index leaves out the defects' absorption, below the Tauc gap or under 0.25 eV in r²SCAN. A nearly gapless cell's index can be a fifth from the others'.", "check_against_measurements": {"summary": "Against measurements on chalcogenide films and glasses, this method's mean error, and its root-mean-square error in a change, were: density 3% low and 4% (32 cases, and 1 with no value); Young's modulus 14% low and 20% (32 cases); index 7% high and 11% (18 cases); dielectric constant κ 4% high and 24% (8 cases, and 2 with no value); Tauc gap 22% low and 29% (27 cases). Over amorphous materials of all sorts, they were 1% high and 2% for 50 bond lengths, and 1% high and 13% for 53 coordination numbers. Between like materials the Tauc gap did no better than predicting no change. There were too few cases to judge dielectric constant κ. No formation energy or thermal conductivity was compared.", "properties": {"density": {"bar": "met", "least_change_taken_as_resolved": "10%"}, "Young's modulus": {"bar": "missed, with an error in a change of 20%, against a bar of 13% and 44% for predicting no change", "least_change_taken_as_resolved": "22%"}, "refractive index": {"bar": "missed, with an error in a change of 11%, against a bar of 3.5% and 22% for predicting no change", "least_change_taken_as_resolved": "13%"}, "mean bond length": {"bar": "missed, with an error in a change of 2.7% among films, against a bar of 2% and 22% for predicting no change", "least_change_taken_as_resolved": "4%"}, "mean coordination number": {"bar": "missed, with an error in a change of 13% (15% among films), against a bar of 10% and 69% for predicting no change", "least_change_taken_as_resolved": "17%"}}, "failed": {"Tauc gap, between like materials": "an error in a change of 29%, against a bar of 9% and 24% for predicting no change"}}, "atoms_in_the_cell": {"Ge": 21, "Se": 65, "Sn": 9, "Te": 5}, "density_g_per_cm3": 4.586, "youngs_modulus_gpa": 20.209, "mean_coordination": 2.58, "mean_bond_length_angstrom": 2.449, "formation_energy_ev_per_atom": -0.199, "static_dielectric_constant": 11.013, "refractive_index": 2.75, "tauc_gap_ev": 1.3, "bulk_modulus_gpa": 14.012, "shear_modulus_gpa": 8.022, "electronic_dielectric_constant": 7.368, "hse06_gap_between_levels_at_gamma_ev": 1.183, "failures": [], "structure_from_the_learned_potential": {"cubic_cell_side_angstrom": 14.378, "positions_angstrom": {"Ge": [[9.899, 5.813, 14.373], [7.479, 14.271, 5.325], [9.868, 0.163, 2.577], [9.812, 5.299, 8.198], [13.652, 0.913, 10.71], [10.127, 0.459, 13.824], [10.174, 8.398, 6.23], [2.251, 12.901, 10.721], [11.465, 13.156, 10.928], [3.355, 4.476, 6.847], [3.627, 2.311, 1.002], [1.496, 9.445, 2.779], [11.244, 3.568, 2.9], [0.33, 3.22, 1.97], [2.669, 10.876, 7.495], [5.19, 0.071, 11.804], [4.401, 1.96, 4.351], [13.287, 10.354, 0.673], [11.13, 8.226, 12.988], [8.397, 6.839, 11.181], [12.629, 10.646, 4.118]], "Se": [[8.702, 12.88, 3.823], [13.245, 12.995, 4.151], [10.945, 2.356, 12.753], [9.136, 4.195, 6.281], [1.604, 5.771, 5.852], [12.15, 6.071, 13.523], [6.846, 2.067, 4.46], [12.545, 3.124, 1.012], [11.08, 4.366, 9.906], [12.32, 13.69, 6.192], [5.67, 1.14, 9.738], [1.63, 11.091, 12.093], [3.715, 14.29, 3.391], [1.6, 12.28, 6.022], [3.794, 7.919, 13.836], [7.738, 11.608, 9.54], [12.17, 5.1, 4.498], [11.506, 13.734, 1.063], [8.104, 9.05, 7.189], [9.392, 13.275, 12.128], [9.815, 7.502, 4.074], [3.333, 8.236, 3.533], [8.765, 11.296, 7.417], [13.272, 13.716, 12.422], [7.685, 6.038, 9.08], [0.06, 12.378, 1.283], [4.484, 3.29, 13.367], [8.734, 0.341, 7.29], [5.342, 5.392, 6.074], [10.601, 1.71, 4.227], [3.96, 3.758, 2.863], [2.18, 11.566, 1.976], [14.334, 9.007, 4.509], [5.543, 6.529, 13.166], [3.37, 2.105, 6.468], [8.454, 4.96, 12.657], [12.482, 10.182, 12.842], [11.459, 6.926, 7.53], [5.689, 11.206, 1.924], [6.851, 7.221, 2.296], [2.847, 0.326, 12.125], [11.609, 0.685, 9.414], [4.91, 0.347, 1.387], [8.422, 1.099, 0.98], [11.93, 11.294, 9.634], [3.087, 4.493, 9.207], [5.546, 13.163, 6.128], [10.26, 8.24, 10.791], [6.762, 8.29, 12.112], [0.818, 9.731, 8.512], [6.22, 1.711, 13.245], [1.189, 7.145, 11.805], [11.476, 10.01, 2.158], [0.825, 14.169, 9.172], [3.917, 12.135, 9.228], [1.389, 1.739, 0.483], [0.485, 2.002, 3.977], [0.088, 2.934, 11.508], [1.068, 5.429, 1.875], [0.57, 8.61, 0.709], [11.371, 10.491, 6.107], [9.428, 8.132, 0.239], [9.307, 4.632, 1.977], [13.73, 2.782, 7.647], [8.084, 8.954, 3.403]], "Sn": [[13.81, 12.212, 7.805], [6.761, 3.291, 7.118], [2.312, 9.102, 10.573], [14.285, 3.936, 5.469], [0.532, 4.29, 9.327], [4.947, 8.781, 1.618], [13.127, 6.753, 2.017], [9.487, 2.336, 10.539], [6.644, 13.615, 8.397]], "Te": [[4.22, 8.927, 6.838], [13.756, 6.72, 10.061], [4.85, 8.442, 9.491], [7.339, 11.684, 0.019], [5.739, 11.878, 12.184]]}}, "structure_relaxed_by_dft": {"cubic_cell_side_angstrom": 14.468, "positions_angstrom": {"Ge": [[9.957, 5.956, 14.397], [7.718, 14.284, 5.496], [10.007, 0.262, 2.659], [9.696, 5.462, 8.262], [13.798, 0.926, 10.774], [10.18, 0.636, 13.983], [10.025, 8.539, 6.014], [2.24, 13.008, 10.695], [11.484, 13.346, 11.108], [3.369, 4.402, 6.913], [3.665, 2.113, 1.141], [1.65, 9.568, 2.717], [11.337, 3.727, 2.955], [0.438, 3.206, 2.046], [2.648, 11.057, 7.521], [5.169, 14.451, 11.865], [4.431, 1.758, 4.52], [13.368, 10.325, 0.699], [11.156, 8.438, 13.024], [8.382, 6.991, 11.257], [12.801, 10.846, 4.12]], "Se": [[8.984, 13.0, 3.934], [13.225, 13.229, 4.164], [10.97, 2.541, 12.912], [9.131, 4.199, 6.398], [1.654, 5.741, 5.885], [12.16, 6.231, 13.408], [6.892, 1.941, 4.617], [12.723, 3.39, 1.075], [11.065, 4.561, 9.934], [12.321, 14.046, 6.178], [5.749, 0.948, 9.772], [1.684, 11.181, 12.085], [3.721, 14.179, 3.562], [1.768, 12.608, 6.086], [3.68, 7.734, 13.849], [7.881, 11.432, 9.751], [12.294, 5.264, 4.548], [11.665, 14.055, 1.097], [8.038, 9.704, 6.496], [9.411, 13.526, 12.331], [9.604, 7.331, 4.047], [3.45, 8.288, 3.475], [9.412, 11.047, 8.015], [13.352, 13.906, 12.56], [7.594, 6.247, 9.157], [0.035, 12.348, 1.366], [4.538, 3.112, 13.611], [8.918, 0.402, 7.466], [5.383, 5.292, 6.183], [10.728, 1.866, 4.28], [4.002, 3.555, 3.015], [2.268, 11.62, 1.666], [0.198, 9.385, 4.537], [5.537, 6.44, 13.234], [3.355, 2.01, 6.613], [8.495, 5.083, 12.7], [12.565, 10.337, 12.932], [11.181, 7.206, 7.596], [5.613, 11.136, 1.85], [6.877, 7.084, 1.9], [2.838, 0.354, 12.119], [11.696, 0.77, 9.565], [4.894, 0.12, 1.532], [8.462, 1.125, 1.102], [11.842, 11.508, 9.808], [3.06, 4.501, 9.278], [5.935, 12.972, 6.304], [10.175, 8.497, 10.87], [6.653, 8.3, 12.256], [0.832, 9.848, 8.532], [6.248, 1.539, 13.354], [1.109, 7.264, 11.754], [11.603, 9.963, 2.243], [0.775, 14.262, 9.18], [3.949, 12.277, 9.244], [1.408, 1.611, 0.602], [0.401, 2.002, 4.068], [0.043, 3.001, 11.569], [1.263, 5.383, 1.895], [0.589, 8.606, 0.719], [11.833, 10.194, 6.184], [9.489, 8.28, 0.222], [9.412, 4.685, 1.874], [13.766, 2.813, 7.697], [7.757, 8.732, 3.462]], "Sn": [[13.762, 12.294, 7.615], [6.809, 3.195, 7.245], [2.324, 9.193, 10.515], [14.341, 3.981, 5.528], [0.506, 4.307, 9.379], [4.947, 8.683, 1.436], [13.302, 6.516, 1.79], [9.599, 2.439, 10.623], [6.997, 13.546, 8.587]], "Te": [[4.195, 9.074, 6.845], [13.812, 6.751, 10.009], [4.901, 8.611, 9.486], [7.283, 11.744, 0.013], [5.69, 11.903, 12.248]]}}, "run_times": ["melt and quench on a learned NEP in LAMMPS, and an anneal on PET-MAD-S 1.6, 6 runs (100 atoms): 1,240 to 1,311 s each on 4 vCPUs (AMD EPYC).", "r²SCAN+rVV10 relaxation in VASP, 6 runs (100 atoms): 534 to 1,262 s each on 16 vCPUs (AMD EPYC).", "r²SCAN response to a field in VASP, 4 runs (100 atoms): 1,930 to 3,535 s each on 16 vCPUs (AMD EPYC).", "r²SCAN+rVV10 elastic constants in VASP, 6 runs (100 atoms): 931 to 1,303 s each on 16 vCPUs (AMD EPYC).", "HSE06 levels in VASP, 4 runs (100 atoms): 247 to 294 s each on 16 vCPUs (AMD EPYC).", "r²SCAN optical spectrum in VASP, 4 runs (100 atoms): 627 to 743 s each on 16 vCPUs (AMD EPYC).", "r²SCAN+rVV10 force constants in VASP, 3 runs (100 atoms): 628 to 682 s each on 16 vCPUs (AMD EPYC)."]}